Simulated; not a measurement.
{"molecule": "FeCpMe(CO)2", "what": "The cross section and rate for the ionisation of dicarbonyl(cyclopentadienyl)(methyl)iron by electrons, with its polarisability, in the gas", "formula": "C8H8FeO2", "ligands": {"Cp": "cyclopentadienyl", "Me": "methyl", "CO": "carbonyl"}, "about": "Each species is calculated as one molecule in vacuum, in its lowest form found. Molecules are chosen to fill series, and some have never been made.", "series": ["The ions of MCpMe(CO)2, in the gas", "The ions of FeCp(CO)2X, in the gas"], "method": {"structure": "The lowest form found of the neutral, a singlet, from starts that the learned potential OrbMol-v2 proposed. It was relaxed in ωB97X-D3(BJ), in PySCF.", "cross_section": "The binary-encounter-Bethe (BEB) model of Kim and Rudd (Phys. Rev. A 50, 3954), a formula with no fitted constant, on the binding and kinetic energies of Hartree–Fock orbitals from PySCF 2.15.1. Those are in def2-TZVP. The level with the largest share (58%) of the orbital that ωB97X-D3(BJ)'s ion lacks is moved to ωB97M-V's vertical ionisation energy, as is any that lies above that, and the others keep Hartree–Fock's energies, which are often too deep. The rates depend strongly on those levels, so they're rougher than the peak. It's the total over all the ions that a collision gives, but leaves out excitation followed by autoionisation. Orbitals of like energies are listed together. Atoms beyond Ne have that basis uncontracted, and SBKJC core potentials, after Huo and Kim (Chem. Phys. Lett. 319, 576). Ionisation from those cores is left out.", "on_G₀W₀'s_levels": "The same sum, on ωB97X-D3(BJ)'s orbitals in that basis, with their binding energies from PySCF's G₀W₀ (density-fitted, by analytic continuation), and with no level moved. Each estimates a band of the photoelectron spectrum, without spin–orbit coupling, though beyond about 20 eV a real band often breaks up into satellites. Levels that DFT puts deeper than 40 eV only keep DFT's energies, and are marked so. A level's make-up is Löwdin's, in the free atoms' orbitals.", "dipole_and_polarisability": "ωB97M-V without its VV10 term, in PySCF, with all electrons in x2c-TZVPPall and diffuse functions. The polarisability is the electronic part alone, from the dipole in small static fields."}, "checks_against_measurements": ["On 1 measured peak cross section of a transition metal's compound, BEB on Hartree–Fock's levels is off by 0.30 Å² (2.0%), but that is too few to judge. BEB on G₀W₀'s levels is off by 9.7%.", "The rates, and the cross sections away from the peak, aren't checked.", "On 23 measured first photoelectron bands of transition metals' compounds (mostly closed shells), G₀W₀ is off by a mean of 0.25 eV (2.6%) and at most 0.7 eV, which passes the limit of 5% that was set beforehand. Their deeper levels aren't checked.", "On 16 measured polarisabilities (of hydrides, halides, three metallocenes and OsO4), ωB97M-V is off by a mean of 0.31 Å³ (3.6%), which passes the limit of 6% that was set beforehand, as do its trends. It had no case like this one, so this counts as unchecked."], "doubts": ["Some of these results are doubtful; see the notes after them."], "vertical_ionisation_energy_eV": {"ωB97M-V": 7.57, "PBE0-D3(BJ)": 7.52, "r²SCAN-D4": 7.69, "B2GP-PLYP-D3(BJ)": 7.95}, "Hartree–Fock_orbitals_[binding_eV,kinetic_eV,electrons]": [[9.5, 38.4, 2], [9.5, 42.9, 2], [9.6, 47.8, 2], [12.4, 132.5, 2], [12.6, 116.5, 2, "moved to the ionisation energy"], [13.0, 94.6, 2], [14.0, 62.9, 2], [14.4, 108.2, 2], [14.8, 41.2, 6], [15.5, 41.4, 2], [15.7, 37.0, 2], [17.0, 57.3, 2], [17.7, 54.7, 8], [18.9, 49.9, 2], [19.9, 32.4, 2], [20.6, 37.2, 4], [22.0, 71.1, 2], [22.4, 63.5, 2], [24.0, 33.8, 2], [26.7, 41.6, 4], [32.5, 38.6, 2], [41.2, 77.5, 4], [74.2, 104.0, 6], [114.7, 56.5, 2], [306.7, 436.0, 16], [562.3, 794.4, 4]], "BEB_cross_section_Å²": {"8 eV": 0.0387, "10 eV": 0.394, "12 eV": 1.34, "15 eV": 2.82, "20 eV": 6.35, "30 eV": 12.8, "50 eV": 19.0, "70 eV": 20.9, "100 eV": 21.1, "200 eV": 17.9, "500 eV": 11.1, "1000 eV": 6.87}, "its_peak": {"eV": 88, "Å²": 21.3}, "BEB_rate_coefficient_for_Maxwellian_electrons_m³_per_s": {"kT = 2 eV": {"value": 6.7e-16, "with_the_methods'_highest_and_lowest_ionisation_energies": [6.1e-16, 6.7e-16]}, "kT = 3 eV": {"value": 4.4e-15, "with_the_methods'_highest_and_lowest_ionisation_energies": [4.2e-15, 4.4e-15]}, "kT = 5 eV": {"value": 2.6e-14, "with_the_methods'_highest_and_lowest_ionisation_energies": [2.5e-14, 2.6e-14]}, "kT = 10 eV": {"value": 1.3e-13, "with_the_methods'_highest_and_lowest_ionisation_energies": [1.3e-13, 1.3e-13]}}, "on_G₀W₀'s_levels": {"G₀W₀_levels_[binding_eV,kinetic_eV,electrons,make-up]": [[7.9, 129.6, 2, "63% Fe 3d, 27% C 2p"], [8.2, 90.3, 2, "47% C 2p, 37% Fe 3d"], [8.6, 117.3, 2, "56% Fe 3d, 35% C 2p"], [9.0, 113.0, 2, "55% Fe 3d, 30% C 2p"], [9.8, 72.9, 2, "63% C 2p, 30% Fe 3d"], [9.8, 86.6, 2, "51% C 2p, 41% Fe 3d"], [12.9, 36.6, 4, "54% C 2p, 31% H 1s"], [13.6, 37.3, 6, "75% C 2p"], [14.1, 39.6, 2, "63% C 2p, 22% H 1s"], [14.4, 36.8, 2, "68% C 2p, 25% H 1s"], [14.7, 62.6, 2, "33% O 2p, 29% C 2p"], [15.5, 53.6, 8, "58% O 2p, 33% C 2p"], [15.9, 52.3, 2, "37% O 2p, 34% C 2p"], [18.1, 28.8, 2, "54% C 2p, 28% H 1s"], [18.4, 40.5, 2, "44% C 2p, 25% C 2s"], [18.6, 44.9, 2, "39% C 2p, 25% C 2s"], [18.6, 62.0, 4, "37% O 2p, 24% C 2s"], [21.2, 34.0, 2, "51% C 2s, 38% H 1s"], [23.1, 42.8, 4, "55% C 2s, 30% C 2p"], [27.6, 39.3, 2, "62% C 2s, 26% C 2p"], [34.4, 78.5, 4, "57% O 2s"], [63.4, 103.5, 6, "98% Fe 3p", "DFT's"], [98.7, 56.1, 2, "95% Fe 3s", "DFT's"], [280.8, 435.4, 16, "99% C 1s", "DFT's"], [524.9, 793.7, 4, "100% O 1s", "DFT's"]], "BEB_cross_section_Å²": {"8 eV": 0.0102, "10 eV": 0.538, "12 eV": 1.48, "15 eV": 3.37, "20 eV": 8.06, "30 eV": 15.7, "50 eV": 22.5, "70 eV": 24.5, "100 eV": 24.7, "200 eV": 20.7, "500 eV": 12.8, "1000 eV": 7.9}, "its_peak": {"eV": 85, "Å²": 24.8}, "BEB_rate_coefficient_for_Maxwellian_electrons_m³_per_s": {"kT = 2 eV": 7.9e-16, "kT = 3 eV": 5.3e-15, "kT = 5 eV": 3.1e-14, "kT = 10 eV": 1.6e-13}, "agreement": "Its first level, at 7.86 eV, is 4% above ωB97M-V's vertical ionisation energy. Its peak is 17% above that on Hartree–Fock's levels, and its rate at kT = 3 eV is 21% above theirs."}, "in_ωB97M-V": {"dipole_moment_D": 2.53, "mean_polarisability_Å³": 17.7}, "atoms_in_ωB97X-D3(BJ)_Å": "Fe 0.000 0.000 0.000; C 0.427 1.919 -0.744; C 0.504 1.928 0.667; C -0.780 1.542 1.186; C -1.641 1.318 0.081; C -0.905 1.526 -1.115; H 1.241 2.148 -1.431; H 1.388 2.167 1.258; H -1.048 1.452 2.238; H -2.675 0.982 0.140; H -1.286 1.422 -2.130; C -1.355 -1.502 0.073; H -1.950 -1.411 0.996; H -0.926 -2.517 0.055; H -2.038 -1.417 -0.787; C 0.859 -0.877 1.270; O 1.382 -1.445 2.114; C 0.736 -0.893 -1.335; O 1.178 -1.473 -2.217", "notes_on_the_results": {"doubts": ["In the reference determinant of B2GP-PLYP-D3(BJ), FeCpMe(CO)2⁺ at the neutral's structure is a mixture of spins (⟨S²⟩ is 0.93, against 0.75 for a pure doublet), which makes B2GP-PLYP-D3(BJ) less sure."]}, "run_times": ["ωB97X-D3(BJ) relaxations of a neutral species, with its vibrations, and its single points in four functionals and with spin–orbit coupling, and its ions at that structure, its Hartree–Fock orbitals and its dipole in small fields, in PySCF (19 atoms): 892 s on 16 vCPUs (AMD EPYC).", "ωB97X-D3(BJ) single points of a neutral and its cation, with the neutral's Hartree–Fock orbitals and G0W0 levels, in PySCF (19 atoms): 396 s on 16 vCPUs (Intel Xeon)."]}